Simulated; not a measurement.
{"formula": "TlBH4", "space_group": "F-43m", "property": "band gap", "method": {"name": "HSE06, without phonons or spin–orbit coupling, but for the values that name the coupling", "program": "dft", "known_error": "In our tests on 56 compounds of Tl, Pb or Bi, HSE06 without spin–orbit coupling missed the measured gap by 0.5 eV on average, and was usually too wide."}, "notes": ["The change that spin–orbit coupling makes to the gap is from HSE06 made self-consistent with it.", "In our tests on 16 gaps under 4 eV, HSE06 with the coupling was 0.2 eV narrower than measured on average, and it can be 1 eV narrower in an ionic crystal."], "structure": {"cell": {"a": 6.784}, "sites": [["Tl", "4a", 0, 0, 0], ["B", "4b", 0.5, 0.5, 0.5], ["H", "16e", 0.3955, 0.3955, 0.3955]], "relaxed_in": "r²SCAN", "starting_structure": "a calculated one, made by putting other elements into a structure from the Materials Project or the Crystallography Open Database and relaxing it with the learned potential PET-OMat"}, "values": {"band_gap_eV": 4.89, "gap_type": "direct", "valence_top_at": "L", "conduction_bottom_at": "L", "least_direct_gap_eV": 4.89, "band_gap_with_spin_orbit_eV": 4.45, "gap_type_with_spin_orbit": "indirect", "least_direct_gap_with_spin_orbit_eV": 4.52}, "ground_state": {"method": "r²SCAN", "program": "dft", "energy_above_hull_meV_per_atom": 8, "band_gap_eV": 4.32, "band_gap_with_spin_orbit_eV": 3.87, "magnetic_order": "none"}, "run_times": {"this_property": ["HSE06 single point (6 atoms, 4×4×4 k-mesh): 12 s on 16 vCPUs (Intel Xeon).", "HSE06 single point with band energies (6 atoms, 4×4×4 k-mesh, bands at 1 k-point): 8 s on 16 vCPUs (Intel Xeon).", "HSE06+SOC single point with band energies (6 atoms, 4×4×4 k-mesh, bands at 1 k-point): 13 s on 16 vCPUs (Intel Xeon).", "Together these used 8.8 vCPU-minutes."]}}